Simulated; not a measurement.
{"material": "CuPd(110) on SnO₂(101) (rutile structure)", "family": "metal films on oxides and halides", "design": {"metal": "CuPd(110)", "substrate": "SnO2(101)"}, "interface": "CuPd(110) on SnO₂(101) (rutile structure)", "metal_structure": "caesium chloride", "model": "A clean film on a clean face, at 0 K. It is strained to a common cell with at least six of its atoms to a layer, and never to a smaller one or a multiple of that, even where the two lattices match, so it usually meets the face at many different sites. The work of adhesion is the work to part them, or twice the metal's surface energy if that is less. The contact angle follows from it by the Young–Dupré equation.", "method": "r²SCAN+rVV10 with PAW at 450 eV, in the DFT code. The learned potential PET-MAD searched for the face's reconstruction and the film's placing, and DFT relaxed the lowest that it found, with the ceramic's lower half held and the film's outer layers rigid. There is no dipole correction. Each material's crystal and surface energy, and an insulator's band edges, were calculated once beforehand, and aren't among this design's timed runs.", "check_against_measurements": {"summary": "The work of adhesion was compared with published wetting, mostly read at second hand (Harding 1970, Ogino 1973, Li 1992, Gladkikh 2015, and others). Nearly all is of liquid drops, whose works were divided by 0.78, the median ratio of the liquids' measured tensions to the calculated surface energies. On 46 pairs, changes were 0.73 J/m² off, against 0.84 for predicting none, but changes of substrate alone were no better than predicting none, and Fe, Co and Ni on silica came out about 1 J/m² too low. So the least change is supported only for a change of metal. A single contact angle, fitted to all pairs, does better, at 0.60. Pairs that reacted in the laboratory were left out, though some are allowed here, such as Ti on MgO. The angle was not scored, and the height and the barrier are unchecked. Three pairs that were found later, on Y₂O₃ and BaTiO₃, were missed by 0.4 to 0.6 J/m², and leave those figures nearly as they are. Only 16 of the listed crystals were compared, so the rest are unchecked, as are films of Sb, Bi and compounds.", "properties": {"work of adhesion": {"bar": "missed, with an error in a change of 0.73 J/m² where at most 0.45 was allowed, and 73% of signs right where 80% were needed", "least_change_taken_as_resolved": "0.8 J/m²"}}, "failed": {"a work of adhesion's change between two substrates": "an error in a change of 0.68 J/m², against a bar of 0.45 and 0.60 for predicting no change"}}, "known_limit": "The work to part is the strained film's, while the metal's surface energy is the unstrained one. The contact angle, the cap on the work of adhesion and any interface energy therefore mix the two, and may be biased where the strain changes the film's area by over 5%, as it does in this cell. The size of that bias wasn't calculated.", "warnings": ["A barrier below about 1 eV may be no barrier at all, since r²SCAN's Fermi level stops near its own conduction edge, which lies up to 0.8 eV below HSE06's.", "The film is perfectly ordered, and none of its elements is let gather at a face. Its contact angle is only formal."], "work_of_adhesion_J_per_m2": 1.81, "work_to_part_J_per_m2": 1.81, "work_to_part_before_sides_relax_J_per_m2": 2.39, "work_to_part_by_PET_MAD_J_per_m2": 1.4, "given_back_as_sides_relax_J_per_m2": {"film": 0.15, "ceramic": 0.43}, "contact_angle_degrees": 94, "metal_surface_energy_J_per_m2": 1.95, "ceramic_surface_energy_mean_of_both_faces_J_per_m2": 1.94, "first_layer_above_highest_ceramic_atom_angstrom": 1.56, "first_layer_to_nearest_ceramic_atom": {"Cu–O": {"least_angstrom": 1.89, "mean_angstrom": 2.19, "film_atoms": 8, "film_atoms_near_the_least": 6, "near_means_within_angstrom": 0.35}, "Cu–Sn": {"least_angstrom": 2.71, "mean_angstrom": 2.99, "film_atoms": 8, "film_atoms_near_the_least": 5, "near_means_within_angstrom": 0.35}, "Pd–O": {"least_angstrom": 2.09, "mean_angstrom": 2.44, "film_atoms": 8, "film_atoms_near_the_least": 6, "near_means_within_angstrom": 0.35}, "Pd–Sn": {"least_angstrom": 2.63, "mean_angstrom": 2.92, "film_atoms": 8, "film_atoms_near_the_least": 5, "near_means_within_angstrom": 0.35}}, "in_the_top_angstrom_of_a_cell_of_the_bare_face": "2 O and 2 Sn", "area_angstrom2": 108.6, "film_principal_strains": [0.0689, 0.0212], "angle_as_laid_between_film_shortest_in_plane_bond_and_face_shortest_repeat_degrees": 40.7, "k_mesh": [4, 2, 1], "electron_barrier_with_HSE06_edges_eV": 0.16, "ceramic_HSE06_gap_on_its_mesh_eV": 2.92, "barrier_range_over_the_middle_atoms_eV": 0.35, "barrier_definition": "The bulk's HSE06 conduction edge, lined up on the electrostatic potential at the slab's middle atoms, less the slab's r²SCAN+rVV10 Fermi level. The range is the span of those atoms' line-ups. That span is between single sites of a thin, relaxed slab, and isn't the mean's error. In 173 test designs the innermost atoms alone moved the mean by at most about 0.25 eV.", "bulk_HSE06_and_r2SCAN_edges_seconds_on_16_CPUs": 33, "crystals": ["CuPd is indexed in Pm-3m, with a = 2.966 Å, as DFT relaxed it. It started from the Crystallography Open Database's entry 9008813, which PET-MAD relaxed first."], "structure_relaxed_by_PET_MAD": {"cell_angstrom": [[-5.723, 4.746, 0.0], [-11.445, -9.492, 0.0], [0.0, 0.0, 28.579]], "elements": ["O", "O", "O", "O", "O", "O", "O", "O", "Sn", "Sn", "Sn", "Sn", "Sn", "Sn", "Sn", "Sn", "O", "O", "O", "O", "O", "O", "O", "O", "O", "O", "O", "O", "O", "O", "O", "O", "Sn", "Sn", "Sn", "Sn", "Sn", "Sn", "Sn", "Sn", "O", "O", "O", "O", "O", "O", "O", "O", "O", "O", "O", "O", "O", "O", "O", "O", "Sn", "Sn", "Sn", "Sn", "Sn", "Sn", "Sn", "Sn", "O", "O", "O", "O", "O", "O", "O", "O", "O", "O", "O", "O", "O", "O", "O", "O", "Sn", "Sn", "Sn", "Sn", "Sn", "Sn", "Sn", "Sn", "O", "O", "O", "O", "O", "O", "O", "O", "Pd", "Pd", "Pd", "Pd", "Pd", "Pd", "Pd", "Pd", "Cu", "Cu", "Cu", "Cu", "Cu", "Cu", "Cu", "Cu", "Pd", "Pd", "Pd", "Pd", "Pd", "Pd", "Pd", "Pd", "Cu", "Cu", "Cu", "Cu", "Cu", "Cu", "Cu", "Cu", "Pd", "Pd", "Pd", "Pd", "Pd", "Pd", "Pd", "Pd", "Cu", "Cu", "Cu", "Cu", "Cu", "Cu", "Cu", "Cu", "Pd", "Pd", "Pd", "Pd", "Pd", "Pd", "Pd", "Pd", "Cu", "Cu", "Cu", "Cu", "Cu", "Cu", "Cu", "Cu"], "positions_angstrom": [[-10.462, -1.494, 5.5], [-10.462, -6.24, 5.5], [-4.739, 3.252, 5.5], [-4.739, -1.494, 5.5], [-7.601, -0.881, 5.5], [-7.601, -5.627, 5.5], [-13.323, -5.627, 5.5], [-1.878, -0.881, 5.5], [-6.362, -2.191, 6.372], [-12.085, -2.191, 6.372], [-12.085, -6.936, 6.372], [-6.362, 2.555, 6.372], [-9.223, -4.93, 6.372], [-14.946, -4.93, 6.372], [-3.501, -0.184, 6.372], [-9.223, -0.184, 6.372], [-8.072, -3.282, 7.063], [-13.795, -3.282, 7.063], [-2.35, 1.464, 7.063], [-8.072, 1.464, 7.063], [-10.933, -3.838, 7.063], [-10.933, -8.584, 7.063], [-5.211, 0.908, 7.063], [-5.211, -3.838, 7.063], [-6.555, -1.454, 8.25], [-12.278, -1.454, 8.25], [-12.278, -6.2, 8.25], [-6.555, 3.292, 8.25], [-9.416, -0.92, 8.251], [-9.416, -5.666, 8.251], [-15.139, -5.666, 8.251], [-3.694, -0.92, 8.251], [-8.227, -2.419, 8.975], [-13.949, -2.419, 8.975], [-13.949, -7.165, 8.975], [-8.227, 2.327, 8.975], [-11.088, -4.701, 8.975], [-16.811, -4.701, 8.975], [-5.366, 0.045, 8.975], [-11.088, 0.045, 8.975], [-7.017, -3.824, 9.797], [-12.74, -3.824, 9.797], [-1.295, 0.922, 9.797], [-7.017, 0.922, 9.797], [-9.879, -3.295, 9.797], [-9.879, -8.041, 9.797], [-4.156, 1.451, 9.797], [-4.156, -3.295, 9.797], [-11.177, -0.876, 10.855], [-11.18, -5.61, 10.859], [-5.479, 3.864, 10.86], [-5.458, -0.878, 10.863], [-8.315, -1.497, 10.859], [-8.321, -6.243, 10.859], [-14.049, -6.236, 10.867], [-2.607, -1.492, 10.851], [-10.009, -2.384, 11.625], [-10.016, -7.123, 11.623], [-4.302, 2.392, 11.652], [-4.288, -2.356, 11.636], [-7.149, -4.757, 11.634], [-12.876, -4.734, 11.64], [-1.45, -0.0, 11.636], [-7.134, -0.015, 11.643], [-5.934, -3.292, 12.472], [-11.703, -3.224, 12.444], [-11.716, -7.994, 12.415], [-5.969, 1.466, 12.506], [-8.802, -3.845, 12.48], [-14.549, -3.846, 12.479], [-3.157, 0.865, 12.436], [-8.807, 0.907, 12.423], [-10.076, -1.507, 13.503], [-10.11, -6.245, 13.494], [-4.405, 3.282, 13.541], [-4.408, -1.51, 13.571], [-7.267, -0.942, 13.545], [-7.213, -5.577, 13.554], [-12.932, -5.561, 13.547], [-1.594, -0.888, 13.524], [-6.104, -2.457, 14.329], [-11.791, -2.345, 14.31], [-11.822, -7.117, 14.257], [-6.142, 2.406, 14.334], [-8.967, -4.768, 14.319], [-14.66, -4.719, 14.342], [-3.291, 0.052, 14.317], [-8.982, 0.014, 14.232], [-7.765, -3.296, 15.272], [-13.507, -3.103, 15.151], [-2.105, 1.598, 14.941], [-7.767, 1.343, 15.142], [-10.672, -3.916, 15.006], [-10.662, -8.608, 15.042], [-4.888, 1.029, 15.27], [-4.9, -4.041, 15.196], [-12.078, 4.812, 16.93], [-7.646, 6.235, 17.004], [-15.882, 0.9, 17.037], [-11.106, 2.213, 16.901], [-6.752, 3.538, 16.794], [-19.942, -0.545, 16.947], [-14.873, -1.66, 16.606], [-10.79, -1.113, 16.697], [-13.914, 2.831, 16.773], [-9.288, 4.124, 16.927], [-17.409, -1.243, 16.881], [-13.034, 0.189, 16.849], [-8.486, 1.656, 16.894], [-10.216, 6.98, 16.861], [-16.463, -3.938, 16.928], [-18.442, 1.601, 16.953], [-14.341, 4.428, 18.767], [-10.102, 5.51, 18.959], [-17.955, 0.215, 18.981], [-13.737, 1.414, 18.967], [-9.355, 2.588, 19.01], [-4.976, 3.839, 18.892], [-17.222, -2.746, 18.997], [-12.939, -1.462, 18.865], [-11.928, 3.41, 18.959], [-7.58, 4.657, 18.969], [-15.472, -0.717, 18.925], [-11.173, 0.501, 18.867], [-12.525, 6.546, 18.845], [-19.777, -1.94, 19.012], [-14.693, -3.506, 18.812], [-16.199, 2.412, 18.952], [-12.136, 4.997, 20.982], [-7.844, 6.184, 20.982], [-15.713, 0.844, 20.982], [-11.421, 2.031, 20.982], [-7.129, 3.217, 20.982], [-20.004, -0.342, 20.982], [-14.997, -2.122, 20.982], [-10.705, -0.935, 20.982], [-13.924, 2.921, 20.982], [-9.632, 4.107, 20.982], [-17.501, -1.232, 20.982], [-13.209, -0.045, 20.982], [-8.917, 1.141, 20.982], [-10.348, 7.074, 20.982], [-16.786, -4.198, 20.982], [-18.216, 1.734, 20.982], [-14.282, 4.404, 23.079], [-9.99, 5.59, 23.079], [-17.858, 0.251, 23.079], [-13.567, 1.438, 23.079], [-9.275, 2.624, 23.079], [-4.983, 3.811, 23.079], [-17.143, -2.715, 23.079], [-12.851, -1.528, 23.079], [-11.778, 3.514, 23.079], [-7.486, 4.701, 23.079], [-15.355, -0.639, 23.079], [-11.063, 0.548, 23.079], [-12.494, 6.48, 23.079], [-19.647, -1.825, 23.079], [-14.64, -3.605, 23.079], [-16.07, 2.328, 23.079]]}, "structure_relaxed_by_DFT": {"cell_angstrom": [[-5.723, 4.746, 0.0], [-11.445, -9.492, 0.0], [0.0, 0.0, 28.579]], "elements": ["O", "O", "O", "O", "O", "O", "O", "O", "Sn", "Sn", "Sn", "Sn", "Sn", "Sn", "Sn", "Sn", "O", "O", "O", "O", "O", "O", "O", "O", "O", "O", "O", "O", "O", "O", "O", "O", "Sn", "Sn", "Sn", "Sn", "Sn", "Sn", "Sn", "Sn", "O", "O", "O", "O", "O", "O", "O", "O", "O", "O", "O", "O", "O", "O", "O", "O", "Sn", "Sn", "Sn", "Sn", "Sn", "Sn", "Sn", "Sn", "O", "O", "O", "O", "O", "O", "O", "O", "O", "O", "O", "O", "O", "O", "O", "O", "Sn", "Sn", "Sn", "Sn", "Sn", "Sn", "Sn", "Sn", "O", "O", "O", "O", "O", "O", "O", "O", "Pd", "Pd", "Pd", "Pd", "Pd", "Pd", "Pd", "Pd", "Cu", "Cu", "Cu", "Cu", "Cu", "Cu", "Cu", "Cu", "Pd", "Pd", "Pd", "Pd", "Pd", "Pd", "Pd", "Pd", "Cu", "Cu", "Cu", "Cu", "Cu", "Cu", "Cu", "Cu", "Pd", "Pd", "Pd", "Pd", "Pd", "Pd", "Pd", "Pd", "Cu", "Cu", "Cu", "Cu", "Cu", "Cu", "Cu", "Cu", "Pd", "Pd", "Pd", "Pd", "Pd", "Pd", "Pd", "Pd", "Cu", "Cu", "Cu", "Cu", "Cu", "Cu", "Cu", "Cu"], "positions_angstrom": [[-10.462, -1.494, 5.5], [-10.462, -6.24, 5.5], [-4.739, 3.252, 5.5], [-4.739, -1.494, 5.5], [-7.601, -0.881, 5.5], [-7.601, -5.627, 5.5], [-13.323, -5.627, 5.5], [-1.878, -0.881, 5.5], [-6.362, -2.191, 6.372], [-12.085, -2.191, 6.372], [-12.085, -6.936, 6.372], [-6.362, 2.555, 6.372], [-9.223, -4.93, 6.372], [-14.946, -4.93, 6.372], [-3.501, -0.184, 6.372], [-9.223, -0.184, 6.372], [-8.072, -3.282, 7.063], [-13.795, -3.282, 7.063], [-2.35, 1.464, 7.063], [-8.072, 1.464, 7.063], [-10.933, -3.838, 7.063], [-10.933, -8.584, 7.063], [-5.211, 0.908, 7.063], [-5.211, -3.838, 7.063], [-6.555, -1.454, 8.25], [-12.278, -1.454, 8.25], [-12.278, -6.2, 8.25], [-6.555, 3.292, 8.25], [-9.416, -0.92, 8.251], [-9.416, -5.666, 8.251], [-15.139, -5.666, 8.251], [-3.694, -0.92, 8.251], [-8.227, -2.419, 8.975], [-13.949, -2.419, 8.975], [-13.949, -7.165, 8.975], [-8.227, 2.327, 8.975], [-11.088, -4.701, 8.975], [-16.811, -4.701, 8.975], [-5.366, 0.045, 8.975], [-11.088, 0.045, 8.975], [-7.017, -3.824, 9.797], [-12.74, -3.824, 9.797], [-1.295, 0.922, 9.797], [-7.017, 0.922, 9.797], [-9.879, -3.295, 9.797], [-9.879, -8.041, 9.797], [-4.156, 1.451, 9.797], [-4.156, -3.295, 9.797], [-11.178, -0.886, 10.832], [-11.181, -5.623, 10.838], [-5.472, 3.848, 10.842], [-5.457, -0.897, 10.844], [-8.318, -1.485, 10.836], [-8.324, -6.233, 10.837], [-14.046, -6.234, 10.851], [-2.6, -1.495, 10.834], [-10.003, -2.381, 11.625], [-10.011, -7.122, 11.626], [-4.29, 2.382, 11.661], [-4.274, -2.364, 11.651], [-7.143, -4.764, 11.641], [-12.869, -4.741, 11.642], [-1.435, -0.013, 11.641], [-7.126, -0.02, 11.653], [-5.932, -3.306, 12.464], [-11.716, -3.215, 12.406], [-11.716, -7.996, 12.4], [-5.955, 1.451, 12.506], [-8.807, -3.848, 12.459], [-14.551, -3.851, 12.452], [-3.156, 0.84, 12.41], [-8.804, 0.894, 12.443], [-10.095, -1.501, 13.474], [-10.11, -6.248, 13.474], [-4.389, 3.272, 13.527], [-4.401, -1.519, 13.552], [-7.265, -0.977, 13.508], [-7.226, -5.591, 13.535], [-12.931, -5.557, 13.533], [-1.586, -0.934, 13.496], [-6.093, -2.461, 14.326], [-11.798, -2.353, 14.292], [-11.824, -7.111, 14.257], [-6.113, 2.394, 14.354], [-8.984, -4.771, 14.313], [-14.663, -4.716, 14.329], [-3.262, 0.021, 14.308], [-8.963, -0.038, 14.258], [-7.778, -3.299, 15.234], [-13.536, -3.087, 15.119], [-2.117, 1.596, 14.859], [-7.711, 1.271, 15.142], [-10.724, -3.949, 14.93], [-10.675, -8.623, 14.996], [-4.852, 0.984, 15.262], [-4.896, -4.05, 15.18], [-12.115, 4.805, 16.83], [-7.651, 6.276, 16.941], [-15.82, 0.902, 16.977], [-11.1, 2.213, 16.858], [-6.75, 3.594, 16.732], [-19.905, -0.536, 16.906], [-14.851, -1.706, 16.572], [-10.786, -1.081, 16.65], [-13.914, 2.836, 16.709], [-9.311, 4.142, 16.922], [-17.377, -1.219, 16.848], [-13.055, 0.185, 16.808], [-8.479, 1.714, 16.847], [-10.225, 7.028, 16.798], [-16.436, -3.951, 16.887], [-18.386, 1.578, 16.892], [-14.319, 4.447, 18.685], [-10.082, 5.56, 18.882], [-17.905, 0.235, 18.918], [-13.67, 1.453, 18.891], [-9.326, 2.6, 18.957], [-4.955, 3.844, 18.836], [-17.177, -2.726, 18.928], [-12.89, -1.479, 18.798], [-11.865, 3.47, 18.892], [-7.559, 4.686, 18.903], [-15.408, -0.688, 18.867], [-11.147, 0.506, 18.798], [-12.497, 6.55, 18.759], [-19.728, -1.908, 18.957], [-14.664, -3.502, 18.74], [-16.142, 2.409, 18.886], [-12.146, 5.004, 20.89], [-7.854, 6.19, 20.89], [-15.723, 0.851, 20.89], [-11.431, 2.037, 20.89], [-7.139, 3.224, 20.89], [-20.014, -0.336, 20.89], [-15.007, -2.115, 20.89], [-10.715, -0.929, 20.89], [-13.934, 2.927, 20.89], [-9.642, 4.114, 20.89], [-17.511, -1.225, 20.89], [-13.219, -0.039, 20.89], [-8.927, 1.148, 20.89], [-10.358, 7.08, 20.89], [-16.796, -4.192, 20.89], [-18.226, 1.741, 20.89], [-14.292, 4.41, 22.987], [-10.0, 5.597, 22.987], [-17.868, 0.258, 22.987], [-13.577, 1.444, 22.987], [-9.285, 2.631, 22.987], [-4.993, 3.817, 22.987], [-17.153, -2.709, 22.987], [-12.861, -1.522, 22.987], [-11.788, 3.52, 22.987], [-7.496, 4.707, 22.987], [-15.365, -0.632, 22.987], [-11.073, 0.554, 22.987], [-12.504, 6.487, 22.987], [-19.657, -1.819, 22.987], [-14.65, -3.598, 22.987], [-16.08, 2.334, 22.987]]}, "run_times": ["search of a film's placings with PET-MAD (160 atoms): 209 s on 16 vCPUs (AMD EPYC).", "r²SCAN+rVV10 relaxation of a slab, 5 runs (64 to 160 atoms): 72 to 945 s each on 16 vCPUs (AMD EPYC).", "r²SCAN+rVV10 levels of a slab (160 atoms): 159 s on 16 vCPUs (AMD EPYC)."]}